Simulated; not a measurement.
{"formula": "KInSnCl6", "space_group": "P312", "property": "band gap", "method": {"name": "HSE06, without phonons or spin–orbit coupling, but for the values that name the coupling", "program": "dft", "known_error": "In our tests on 31 oxides and halides of Zn, Cd, Ga, In, Ge, Sn or Sb, HSE06's gap was nearly always narrower than the measured one, by 0.55 eV on average."}, "notes": ["HSE06's band edges were sought on its k-mesh, at points where the ground state's bands lie at or near their edges, and where its own levels pointed to a narrower gap. So a place that symmetry doesn't fix is usually taken from those bands, and is only rough.", "The change that spin–orbit coupling makes to the gap is from HSE06 made self-consistent with it.", "Coordinates of k are in the reciprocal axes of the conventional cell."], "structure": {"cell": {"a": 7.033, "c": 6.395}, "sites": [["K", "1a", 0, 0, 0], ["In", "1d", "1/3", "2/3", 0.5], ["Sn", "1f", "2/3", "1/3", 0.5], ["Cl", "6l", 0.0331, 0.3814, 0.2698]], "relaxed_in": "r²SCAN+rVV10", "starting_structure": "a calculated one from the Alexandria database"}, "values": {"band_gap_eV": 3.64, "gap_type": "indirect", "valence_top_at": "near k = (0.67, −0.33, 0.22)", "conduction_bottom_at": "Γ", "least_direct_gap_eV": 4.03, "least_direct_gap_at": "near k = (0.17, 0, 0)", "band_gap_with_spin_orbit_eV": 3.64, "least_direct_gap_with_spin_orbit_eV": 4.02}, "ground_state": {"method": "r²SCAN+rVV10", "program": "dft", "energy_above_hull_meV_per_atom": 38, "band_gap_eV": 2.97, "band_gap_with_spin_orbit_eV": 2.96, "magnetic_order": "none"}, "run_times": {"this_property": ["HSE06 single point with band energies, 2 runs (9 atoms): 14 s (3×3×3 k-mesh, bands at 2 k-points) and 28 s (4×4×4 k-mesh, bands at 4 k-points) on 16 vCPUs (AMD EPYC).", "HSE06+SOC single point with band energies (9 atoms, 3×3×3 k-mesh, bands at 2 k-points): 2.1 min on 16 vCPUs (Intel Xeon).", "Together these used 45 vCPU-minutes."]}}